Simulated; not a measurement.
{"formula": "Tl8HgO4", "space_group": "C2/m", "property": "plasma frequency and Fermi velocity", "method": {"name": "r²SCAN+rVV10", "program": "The DFT code and BoltzTraP2 26.3.1", "known_error": "In our tests on 28 metals, its plasma frequencies missed the measured ones by 13% in the median and were mostly too high, most of all in the magnets Fe and FeSn, at 1.7 and 2.6 times the measured."}, "caution": "Some of these results are doubtful; see the notes after them.", "structure": {"cell": {"a": 12.113, "b": 7.036, "c": 9.944, "beta": 126.33}, "sites": [["Tl", "4i", 0.1766, 0, 0.6903], ["Tl", "4i", 0.3259, 0, 0.3087], ["Tl", "8j", 0.075, 0.2573, 0.314], ["Hg", "2a", 0, 0, 0], ["O", "4h", 0, 0.2437, 0.5], ["O", "4i", 0.2405, 0, 0.4868]], "relaxed_in": "r²SCAN+rVV10", "starting_structure": "a calculated one from the Alexandria database"}, "values": {"plasma_frequency_eV": null, "rms_fermi_velocity_1e5_m_per_s": null, "resistivity_times_mean_free_path_1e-16_ohm_m2": null}, "ground_state": {"method": "r²SCAN+rVV10", "program": "dft", "energy_above_hull_meV_per_atom": 58, "magnetic_order": "none"}, "notes_on_the_results": {"notes": ["BoltzTraP2 interpolated the bands from 3598 irreducible k-points. The sums over the Fermi surface are at 300 K, without spin–orbit coupling. The plasma frequency is Drude's, unscreened. All electrons are taken to have one mean free path λ, which isn't calculated. Correlations that make electrons heavier are left out. The figures below failed a check, so they are only a guide, and aren't given as values.", "The plasma frequency is 0.22 eV along b, 0.18 at 19° from c and 0.13 at 19° from the normal to the bc plane, with a root mean square of 0.18. The root-mean-square velocity is 2.64 × 10⁵ m/s. On their own k-mesh, these sums have 0.005 states per eV and atom at the Fermi level.", "The resistivity times λ is 3200 × 10⁻¹⁶ Ω m² along b, 4100 at 15° from c and 7700 at 15° from the normal to the bc plane, with a harmonic mean of 4400. A product of over 999 isn't given as a value, since it is only rough, and the k-mesh's noise can make it far too low.", "With under 0.02 states per eV and atom at the Fermi level the sums are unsure, since the k-meshes may miss or misjudge such small pockets of carriers. The valence and conduction bands overlap by next to nothing, if at all, so the number of carriers depends strongly on the temperature.", "A plasma frequency under 0.2 eV may be mostly the k-mesh's noise.", "The remaining notes are on the crystal's structure and ground state.", "The ground state's bands, in r²SCAN+rVV10, touch or overlap only slightly, and that functional can close a real gap."]}, "run_times": {"this_property": ["r²SCAN+rVV10 single point with band energies, 10 runs (13 atoms, 75 k-points): from 14 s (bands at 65 k-points) to 2.5 min (bands at 1,799 k-points) on 16 vCPUs (Intel Xeon), summing to 8.6 min.", "BoltzTraP2, band interpolation and Boltzmann transport, 4 runs (13 atoms, 4 bands): from 3 s (65 irreducible k-points) to 7 s (1,240 irreducible k-points) on 4 vCPUs (AMD EPYC), summing to 17 s.", "BoltzTraP2, band interpolation and Boltzmann transport (13 atoms, 4 bands, 3,598 irreducible k-points): 31 s on 32 vCPUs (AMD EPYC).", "Together these used 2.6 vCPU-hours."]}}